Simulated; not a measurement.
{"formula": "BaPd2As2", "space_group": "P4/mmm", "property": "surface energy and work function", "of": {"face": "(1 0 0)", "terminations": ["BaPd, with PdAs2 at 2.19 Å beneath it as cut", "PdAs2, with BaPd at 2.19 Å beneath it as cut"]}, "method": {"name": "r²SCAN on a slab", "program": "dft", "known_error": "In our r²SCAN tests, work functions were 0.2 eV too low on average and up to 0.7 (37 faces of 16 crystals), and five elements' mean surface energies within 21% of measurement; compounds' are untested."}, "notes": ["The surface stress is rough: in our test on one face of a metal, it went from 0.8 to 1.9 N/m with the mesh and the thickness.", "The cut breaks 15.7 Ba–As (3.48 Å), 7.9 Pd–As (2.56 Å) and 7.9 Pd–Pd (3.09 Å) bonds per nm², for the two new faces together.", "The slab's two sides differ, so its energy and stress are their means, and any pair of numbers is in the order of the terminations.", "The slab is bare and stoichiometric. A learned potential (PET-OMat) chose its cut and starting positions, from which r²SCAN relaxed it, with its middle held. A reconstruction may have been missed, and no other thickness was tried."], "structure": {"cell": {"a": 4.376, "c": 5.822}, "sites": [["Ba", "1a", 0, 0, 0], ["Pd", "2e", 0, 0.5, 0.5], ["As", "2h", 0.5, 0.5, 0.2729]], "relaxed_in": "r²SCAN", "starting_structure": "a calculated one from the Materials Project", "slab": {"atoms": 20, "thickness_A": 17.5, "surface_cell": {"a": 4.38, "b": 5.82, "gamma": 90.0}}}, "values": {"mean_surface_energy_J_per_m2": 1.13, "work_function_eV": [2.74, 5.29], "mean_tensile_surface_stress_averaged_over_directions_N_per_m": 0.4, "outer_atoms_move_out_from_slab_middle_A": [{"Ba": -0.14, "Pd": -0.15}, {"Pd": 0.11, "As": 0.01}]}, "ground_state": {"method": "r²SCAN", "program": "dft", "energy_above_hull_meV_per_atom": 0, "magnetic_order": "none"}, "notes_on_the_results": {"notes": ["Another cut of this face gives 0.93 J/m²."]}, "run_times": {"this_property": ["The learned potential PET-OMat, first guess at the structure, which DFT may not use (5 atoms): 11 s on 4 vCPUs (Intel Xeon).", "The learned potential PET-OMat, screening and relaxations of candidate slabs, 3 runs (at most 112 atoms): from 41 s (1 face) to 1.8 min (12 faces) on 16 vCPUs, summing to 3.5 min.", "r²SCAN relaxation in a fixed cell (30 atoms, 36 k-points, cell with vacuum, 6 steps): 7.2 min on 4 vCPUs (AMD EPYC 7571).", "r²SCAN relaxation in a fixed cell, 4 runs (cell with vacuum): from 43 s (20 atoms, 63 k-points, 6 steps) to 99 s (50 atoms, 27 k-points, 6 steps) on 16 vCPUs (AMD EPYC), summing to 4.8 min.", "r²SCAN single point, 4 runs: from 37 s (5 atoms, 1,950 k-points) to 4.0 min (30 atoms, 81 k-points, cell with vacuum) on 4 vCPUs, summing to 6.2 min.", "r²SCAN single point, 6 runs: from 20 s (10 atoms, 975 k-points) to 1.8 min (50 atoms, 52 k-points, cell with vacuum) on 16 vCPUs (AMD EPYC), summing to 5.6 min.", "Together these used 4.6 vCPU-hours.", "These runs were for 5 cuts of its faces together."]}}